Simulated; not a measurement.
{"formula": "Ag6ThBr12", "space_group": "R-3", "property": "electric field gradients and quadrupole couplings", "method": {"name": "r²SCAN+rVV10", "program": "dft", "known_error": "In our tests on 74 crystals, 83 quadrupole couplings of various elements lay typically 10% from the measured ones, and within 25% four times in five, though small ones can be far off."}, "notes": ["The gradients are for atoms at rest. Vzz is the tensor's principal value of largest size. A coupling is the size of eQVzz/h, for the isotope's tabulated quadrupole moment Q (Stone, IAEA, INDC(NDS)-0833, 2021). A site's number counts its element's sites in the structure's order.", "Spin–orbit coupling is left out, which can move the gradients at and beside Th. In our tests it moved some heavy elements' by next to nothing, and Bi's in Bi₂Se₃ by over half.", "We haven't compared a gradient at Th with measurement, so the known error doesn't cover it."], "caution": "Some of these results are doubtful; see the notes after them.", "values": {"sites": {"Ag": {"Vzz_1e21_V_per_m2": 3.93, "asymmetry": 0.41}, "Th": {"Vzz_1e21_V_per_m2": -4.19, "asymmetry": 0.0, "isotope": "229Th", "quadrupole_coupling_size_MHz": 315, "highest_NQR_line_MHz": 94.5}, "Br1": {"Vzz_1e21_V_per_m2": 31.3, "asymmetry": 0.67, "Vzz_axis": "at 54° to its shortest bond (to Ag)", "isotope": "79Br", "quadrupole_coupling_size_MHz": 234, "highest_NQR_line_MHz": 125}, "Br2": {"Vzz_1e21_V_per_m2": -12.5, "asymmetry": 0.71, "Vzz_axis": "at 88° to its shortest bond (to Ag)", "isotope": "79Br", "quadrupole_coupling_size_MHz": 93.6, "highest_NQR_line_MHz": 50.6}}}, "structure": {"cell": {"a": 12.008, "c": 13.15}, "sites": [["Ag", "18f", 0.0037, 0.2491, 0.6337], ["Th", "3a", 0, 0, 0], ["Br", "18f", 0.0027, 0.187, 0.3767], ["Br", "18f", -0.0001, 0.1891, 0.8712]], "relaxed_in": "r²SCAN+rVV10", "starting_structure": "a calculated one from the Alexandria database"}, "ground_state": {"method": "r²SCAN+rVV10", "program": "dft", "energy_above_hull_meV_per_atom": 62, "magnetic_order": "none"}, "notes_on_the_results": {"notes": ["By Löwdin's projections, Br1's p orbital along the axis of Vzz holds 1.67 electrons, and the two across it 1.90 each on average; Br2's p orbital along the axis of Vzz holds 1.87 electrons, and the two across it 1.75 each on average. These counts move charge from anions to cations, so they compare only between sites with like neighbours, and to about 0.03 electron. In our tests such counts followed large changes of a gradient, but not always those of about 10%.", "At Ag and Th, a coarser mesh of k-points may change the gradient by up to a quarter, or by 0.04 × 10²¹ V/m² where it is small.", "The remaining notes are on the crystal's structure and ground state.", "The crystal's relaxation moved far from the starting structure.", "The crystal's strongest bonds, judged by their lengths, formed layers before its relaxation, and now form a three-dimensional network.", "The ground state's Fermi level lies about 0.2 eV below a gap of about 2.4 eV, with 2 holes between them for every 19 atoms.", "By the formula's charges, there are holes on its Ag or its anions, which r²SCAN+rVV10 may spread too far. So the real crystal may have moments or a gap, as most other salts with such holes do in our calculations."]}, "run_times": {"this_property": ["r²SCAN+rVV10 single point with electric field gradients, 2 runs (19 atoms): 28 s (160 k-points) and 37 s (324 k-points) on 16 vCPUs (Intel Xeon).", "r²SCAN+rVV10 single point (19 atoms, 162 k-points): 55 s on 16 vCPUs (Intel Xeon).", "Together these used 32 vCPU-minutes."]}}